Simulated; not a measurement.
{"formula": "Ti4MnRu3", "space_group": "P4/mmm", "property": "Mössbauer parameters", "of": {"nucleus": "99Ru"}, "method": {"name": "r²SCAN", "program": "dft", "known_error": "In our tests its isomer shifts missed 11 measured ones by 0.06 mm/s on average, of a range of 1.9."}, "notes": ["The parameters are for atoms at rest. Velocities are for the γ ray of 89.4 keV. The coupling is eQVzz, for the excited level's tabulated quadrupole moment Q of +231 mb (Stone, IAEA, INDC(NDS)-0833, 2021). A site's number counts its element's sites in the structure's order.", "The hyperfine field rests on the calculated magnetic order, leaves out its orbital and dipolar parts, which can be as large, and isn't given as a value. In our tests on two oxides, with parallel spins, it was 0.9 and 2.9 times the measured one.", "The isomer shift is against Ru metal, from the density at the nucleus by a straight line that is fitted to the measured shifts of 11 sites. Four of those are complex ions, which we calculated in salts of our own choice. We haven't compared this nucleus's calculated couplings with measured ones.", "The gradients are those of the magnetic state, whose order, uneven filling of the orbitals or slight distortion can give a site a gradient or an asymmetry that the structure's symmetry forbids.", "The remaining notes are on the crystal's structure and ground state.", "r²SCAN can give a metal moments that are too large, or that the real one lacks, and can choose the wrong order."], "caution": "Some of these results are doubtful; see the notes after them.", "values": {"sites": {"Ru1": {"isomer_shift_mm_per_s": 0.04, "quadrupole_coupling_mm_per_s": 0.02, "contact_hyperfine_field_T": null}, "Ru2": {"isomer_shift_mm_per_s": 0.05, "quadrupole_coupling_mm_per_s": 0.05, "Vzz_1e21_V_per_m2": 0.63, "asymmetry": 0, "Vzz_axis": "along c", "contact_hyperfine_field_T": null}}, "mean_isomer_shift_mm_per_s": 0.05}, "structure": {"cell": {"a": 3.058, "c": 12.287}, "sites": [["Ti", "2g", 0, 0, 0.1259], ["Ti", "2g", 0, 0, 0.3748], ["Mn", "1c", 0.5, 0.5, 0], ["Ru", "1d", 0.5, 0.5, 0.5], ["Ru", "2h", 0.5, 0.5, 0.2503]], "relaxed_in": "r²SCAN", "starting_structure": "a calculated one from the Alexandria database"}, "ground_state": {"method": "r²SCAN", "program": "dft", "energy_above_hull_meV_per_atom": 5, "magnetic_order": "ferrimagnetic", "kind_of_order_is_decided_in_this_method": false}, "notes_on_the_results": {"notes": ["At Ru1, a coarser mesh of k-points changes the quadrupole coupling by 0.01 mm/s.", "So its gradient, in 10²¹ V/m², isn't given as a value: Vzz = +0.27 along c and η = 0.", "At Ru1 the calculation gives a contact hyperfine field of −2.4 T, counted as positive along the crystal's net spin moment.", "At Ru2, a coarser mesh of k-points changes the quadrupole coupling by 0.01 mm/s.", "At Ru2 the calculation gives a contact hyperfine field of −3.0 T, counted as positive along the crystal's net spin moment.", "By Löwdin's projections, Ru1's d orbitals hold 7.43 electrons, and dxy + dx²−y² − (dxz + dyz)/2 − dz² is −0.01, with z along the axis of Vzz; Ru2's d orbitals hold 7.44 electrons, and dxy + dx²−y² − (dxz + dyz)/2 − dz² is 0.00, with z along the axis of Vzz. These counts move charge from anions to cations, so they compare only between sites with like neighbours, and to about 0.03 electron. A positive imbalance makes Vzz more positive, but uneven p orbitals, which aren't counted, often outweigh it.", "The remaining notes are on the crystal's structure and ground state.", "The magnetic order is undecided, since the lowest states are too close to rank with confidence."]}, "run_times": {"this_property": ["r²SCAN single point with electric field gradients, 2 runs (8 atoms, spin-polarised): 64 s (1,734 k-points) and 94 s (3,528 k-points) on 16 vCPUs (AMD EPYC).", "r²SCAN single point (8 atoms, 768 k-points, spin-polarised): 2.2 min on 4 vCPUs (AMD EPYC).", "Together these used 51 vCPU-minutes."]}}